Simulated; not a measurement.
{"material": "amorphous SiO₂/largely crystalline HfO₂ with an oxide layer of 50% Nb and 50% Sc", "family": "dipole layers between amorphous silica and largely crystalline hafnia", "design": {"dopant": "Sc", "codopant": "Nb", "share": 50}, "added_cations_1e14_per_cm2": {"Nb": 3.63, "Sc": 3.63}, "method": "Learned potentials made this structure. NEP89 quenched the two films, and PET-MAD relaxed them, and then, with every mass set to 25 u, melted the middle of the stack at 5000 K, held it at 3200 K for 4.5 ps, cooled it to 1400 K in 9 ps and then to 100 K, and relaxed it. r²SCAN at 500 eV (PAW, Γ point, dipole correction) then relaxed it for up to 12 steps, towards 0.12 eV/Å. Atoms tagged 0 stayed where the potentials put them, and those tagged 2 moved as one body. The undoped stacks' and crystalline oxides' values were calculated beforehand in the DFT code, with the same PAW files. A threshold shift is the vacuum step of a blank, which is the same stack with a layer of HfO₂, less this stack's.", "check_against_measurements": "This method missed its check: for six elements, differences between mean shifts were 0.32 V off, where 0.25 was allowed and predicting no change gives 0.44. That supports a large change's direction, and not its size. The other quantities are unchecked. No measured shift was compared for Nb. Measured with Sc alone, in other stacks: −0.05 V for a whole film of its oxide, with fixed charge taken out (Adachi et al., ECS Transactions 11(4), 157, 2007).", "limits": "There is no silicon channel, gate metal or fixed charge, and the layer was put at the interface by hand. The potentials have no explicit long-range electrostatics. PET-MAD's energies favour large dipoles more than r²SCAN's do, so it probably exaggerates differences between layers. The slab's free faces can set its gap. The melt's height is fixed by an assumed volume for each oxide, which the added thickness mostly repeats.", "note": "This is one small glass. Its step scatters from glass to glass by 0.6 to 1.2 V, depending on the layer, so only the mean of many is a prediction. A state's shares are as the DFT code divides it among the atoms, and another division would give other shares.", "zero_of_the_shifts": "The blank only adds HfO₂ to HfO₂, which should shift nothing, yet its vacuum step lies 0.26 ± 0.05 V from that of the stack with no layer, for an unknown cause. So the zero of these shifts is unsure by about that much, and those from the blank were mostly more negative than the measured ones. This layer's mean shift is negative from the blank and positive from the stack with no layer, so the calculation doesn't show which way it moves a threshold.", "threshold_shift_of_all_cells_V": {"mean": -0.1, "standard_error": 0.065, "cells": 128, "mean_from_the_stack_with_no_layer": 0.164}, "r2SCAN": {"vacuum_step_hafnia_less_silica_eV": -1.277, "slab_gap_eV": 3.351, "highest_filled_state_shares": {"O": 0.95, "Si": 0.0, "Hf": 0.05, "Nb": 0.0, "Sc": 0.0}, "lowest_empty_state_shares": {"O": 0.32, "Si": 0.0, "Hf": 0.05, "Nb": 0.62, "Sc": 0.02}, "threshold_shift_V": -0.403, "largest_force_left_eV_per_angstrom": 0.11, "dopants": {"Nb": {"effective_coordination_number": 4.46, "oxygen_bond_angstrom": 1.906, "share_of_its_oxygens_on_Si": 0.32, "share_of_its_oxygens_on_Hf": 0.53}, "Sc": {"effective_coordination_number": 4.81, "oxygen_bond_angstrom": 2.053, "share_of_its_oxygens_on_Si": 0.25, "share_of_its_oxygens_on_Hf": 0.62}}, "Si_O_Si_bridges": 43, "oxygens_on_one_Si": 10, "O_O_bonds": 0}, "structure_from_the_learned_potentials": {"cell_angstrom": [10.5, 10.5, 29.0], "elements": "O O Si O O Si O Si Si O O O Si O O O O O O O O O O Si O O O O O Si Si O Si Si O O O O Si O O O O Si Si O Si Si Si O O Si Si O Si O O O Si O O O Si O Si O O Si O O O Si O O Hf O O O Hf O Hf O O O O O O Hf O O Hf O O O O O Hf O Hf O Hf O Hf O Hf Hf O Hf Hf Hf O Hf O O Hf O O Hf O Hf O Hf O O O O O O O O Hf Hf O Hf O O O O Hf O Hf O O O Nb O O O O Sc Sc O O Nb O Nb O Sc O O O Sc Nb O O O O O", "tags": "101110010000011110111100011001100101111000100010100000101101001000011010121221211211122112111121122211222212222121212122112212211112111222211212111111111111111111111111", "positions_angstrom": [[6.977, 7.486, 11.425], [4.267, 9.809, 8.656], [2.192, 0.963, 11.584], [7.895, 2.937, 13.956], [1.835, 2.529, 11.688], [1.011, 0.326, 6.608], [6.202, 9.382, 6.735], [7.668, 0.104, 11.892], [4.406, 6.244, 7.077], [1.91, 1.123, 5.507], [3.037, 5.492, 7.468], [6.726, 3.792, 5.047], [10.164, 8.204, 6.496], [1.164, 6.667, 9.856], [0.833, 0.173, 11.973], [0.383, 8.112, 11.876], [8.547, 3.533, 11.4], [7.624, 4.59, 7.466], [2.32, 8.899, 10.142], [6.583, 9.679, 12.73], [3.371, 0.42, 12.518], [2.657, 0.91, 10.031], [8.337, 10.475, 7.726], [10.288, 6.881, 9.037], [7.386, 8.302, 8.774], [2.143, 3.933, 9.316], [8.662, 8.264, 13.47], [5.408, 3.419, 7.329], [9.9, 5.67, 8.031], [1.686, 7.708, 10.996], [7.122, 8.102, 12.935], [10.489, 1.35, 7.314], [3.357, 1.663, 6.034], [2.482, 3.796, 10.911], [8.288, 2.269, 6.394], [3.951, 5.242, 13.416], [4.104, 3.779, 11.293], [2.772, 7.238, 12.107], [7.938, 8.089, 10.266], [9.252, 4.658, 5.544], [2.946, 2.609, 7.314], [0.332, 9.541, 5.882], [8.411, 9.561, 10.834], [2.288, 4.052, 7.643], [7.985, 3.82, 6.075], [8.599, 2.178, 9.03], [7.721, 2.685, 10.296], [4.647, 9.438, 7.114], [2.768, 10.081, 9.167], [0.233, 6.815, 5.86], [1.908, 10.267, 7.832], [6.268, 4.406, 8.318], [8.918, 1.454, 7.632], [4.84, 5.424, 5.711], [4.889, 4.088, 12.712], [10.433, 8.205, 8.11], [1.81, 4.958, 11.83], [6.553, 3.67, 9.716], [7.622, 9.087, 7.389], [9.123, 7.024, 10.127], [4.16, 0.255, 6.261], [5.475, 5.844, 8.286], [7.998, 4.095, 12.842], [4.175, 7.852, 6.867], [10.364, 5.351, 6.499], [8.543, 8.26, 6.336], [1.026, 4.237, 6.642], [2.506, 5.871, 12.971], [6.435, 4.593, 12.552], [4.233, 2.712, 5.117], [7.084, 1.378, 11.081], [5.255, 3.833, 5.732], [2.909, 3.866, 19.66], [6.617, 0.846, 23.892], [6.699, 2.651, 19.779], [6.62, 4.345, 23.902], [1.366, 0.844, 23.893], [8.149, 2.951, 18.268], [2.661, 9.586, 23.524], [3.227, 9.001, 16.454], [6.777, 6.226, 19.831], [9.387, 2.594, 22.133], [5.739, 9.996, 18.171], [0.226, 0.778, 20.119], [0.301, 7.047, 16.489], [9.058, 7.846, 23.945], [6.665, 6.092, 21.941], [4.151, 4.53, 18.374], [5.503, 4.433, 20.196], [6.662, 9.596, 21.935], [1.537, 9.702, 19.858], [0.114, 1.038, 16.447], [2.826, 4.187, 16.783], [8.212, 6.199, 15.846], [6.666, 2.602, 21.939], [4.259, 6.6, 15.924], [9.23, 1.147, 17.899], [1.414, 6.09, 21.941], [2.664, 2.59, 23.526], [6.618, 7.847, 23.894], [6.966, 9.598, 19.861], [7.985, 4.442, 20.203], [7.913, 9.592, 23.519], [4.134, 9.588, 22.133], [10.5, 0.844, 22.419], [7.914, 2.592, 23.523], [5.202, 2.572, 18.344], [7.914, 6.093, 23.526], [2.662, 6.088, 23.528], [10.499, 7.843, 22.42], [3.807, 7.84, 23.951], [4.097, 0.784, 18.853], [3.812, 4.338, 23.953], [7.825, 1.249, 16.464], [5.248, 7.84, 22.423], [5.561, 7.871, 20.183], [4.136, 6.09, 22.14], [9.809, 7.96, 18.283], [1.366, 7.84, 23.896], [0.003, 4.343, 22.423], [3.376, 9.31, 19.046], [1.562, 10.098, 16.15], [9.058, 0.84, 23.944], [9.385, 9.594, 22.127], [6.234, 8.07, 16.606], [3.806, 0.835, 23.946], [1.416, 2.6, 21.939], [0.242, 8.102, 20.078], [0.222, 4.176, 20.324], [5.545, 0.869, 20.337], [4.347, 7.96, 17.766], [5.253, 4.342, 22.427], [6.092, 4.454, 15.795], [1.558, 2.48, 19.84], [5.619, 0.604, 15.337], [4.139, 2.592, 22.139], [1.412, 9.591, 21.937], [9.062, 4.341, 23.946], [5.248, 0.84, 22.421], [5.771, 6.004, 18.09], [6.804, 9.997, 16.477], [1.369, 4.342, 23.901], [0.158, 2.824, 18.248], [9.386, 6.093, 22.137], [9.86, 5.824, 15.12], [3.123, 6.433, 18.194], [1.561, 6.057, 14.29], [8.05, 7.885, 19.574], [0.755, 9.424, 17.95], [2.285, 6.069, 16.293], [4.043, 1.088, 14.16], [2.826, 0.913, 20.378], [4.959, 2.809, 13.751], [9.433, 4.267, 18.987], [8.86, 0.419, 12.936], [6.108, 6.293, 15.672], [2.447, 1.252, 15.321], [6.621, 2.558, 15.292], [9.038, 5.226, 13.433], [2.423, 1.534, 17.975], [0.634, 9.382, 14.543], [1.439, 2.659, 16.499], [10.203, 9.508, 12.958], [6.303, 7.182, 13.979], [7.96, 0.834, 19.626], [8.568, 9.565, 17.656], [9.29, 5.954, 18.344], [0.019, 4.314, 15.867]]}, "structure_after_r2SCAN": {"cell_angstrom": [10.5, 10.5, 29.0], "elements": "O O Si O O Si O Si Si O O O Si O O O O O O O O O O Si O O O O O Si Si O Si Si O O O O Si O O O O Si Si O Si Si Si O O Si Si O Si O O O Si O O O Si O Si O O Si O O O Si O O Hf O O O Hf O Hf O O O O O O Hf O O Hf O O O O O Hf O Hf O Hf O Hf O Hf Hf O Hf Hf Hf O Hf O O Hf O O Hf O Hf O Hf O O O O O O O O Hf Hf O Hf O O O O Hf O Hf O O O Nb O O O O Sc Sc O O Nb O Nb O Sc O O O Sc Nb O O O O O", "tags": "101110010000011110111100011001100101111000100010100000101101001000011010121221211211122112111121122211222212222121212122112212211112111222211212111111111111111111111111", "positions_angstrom": [[6.966, 7.582, 11.401], [4.267, 9.809, 8.656], [2.112, 1.046, 11.476], [7.71, 3.314, 13.903], [1.947, 2.633, 11.708], [1.011, 0.326, 6.608], [6.202, 9.382, 6.735], [7.609, 0.19, 11.848], [4.406, 6.244, 7.077], [1.91, 1.123, 5.507], [3.037, 5.492, 7.468], [6.726, 3.792, 5.047], [10.164, 8.204, 6.496], [1.173, 6.732, 9.842], [0.658, 0.368, 11.726], [0.332, 8.241, 11.834], [8.486, 3.618, 11.356], [7.624, 4.59, 7.466], [2.253, 9.034, 10.137], [6.54, 9.788, 12.695], [3.173, 0.389, 12.47], [2.676, 1.029, 9.954], [8.337, 10.475, 7.726], [10.288, 6.881, 9.037], [7.386, 8.302, 8.774], [2.013, 3.971, 9.287], [8.603, 8.343, 13.508], [5.408, 3.419, 7.329], [9.9, 5.67, 8.031], [1.634, 7.826, 10.956], [7.063, 8.216, 12.902], [10.489, 1.35, 7.314], [3.357, 1.663, 6.034], [2.399, 3.952, 10.871], [8.288, 2.269, 6.394], [3.85, 5.439, 13.344], [4.023, 4.122, 11.099], [2.739, 7.348, 12.017], [7.957, 8.134, 10.261], [9.252, 4.658, 5.544], [2.946, 2.609, 7.314], [0.332, 9.541, 5.882], [8.416, 9.622, 10.843], [2.288, 4.052, 7.643], [7.985, 3.82, 6.075], [8.599, 2.178, 9.03], [7.705, 2.722, 10.267], [4.647, 9.438, 7.114], [2.781, 10.157, 9.152], [0.233, 6.815, 5.86], [1.908, 10.267, 7.832], [6.268, 4.406, 8.318], [8.918, 1.454, 7.632], [4.84, 5.424, 5.711], [4.8, 4.386, 12.517], [10.433, 8.205, 8.11], [1.682, 5.051, 11.836], [6.513, 3.667, 9.704], [7.622, 9.087, 7.389], [9.125, 7.049, 10.128], [4.16, 0.255, 6.261], [5.475, 5.844, 8.286], [7.855, 4.35, 12.691], [4.175, 7.852, 6.867], [10.364, 5.351, 6.499], [8.543, 8.26, 6.336], [1.026, 4.237, 6.642], [2.388, 6.041, 12.919], [6.331, 4.879, 12.312], [4.233, 2.712, 5.117], [7.024, 1.432, 11.02], [5.255, 3.833, 5.732], [2.544, 4.324, 19.342], [6.183, 1.384, 23.488], [6.29, 3.128, 19.394], [6.186, 4.883, 23.498], [0.932, 1.382, 23.489], [7.755, 3.44, 17.844], [2.227, 10.124, 23.12], [3.053, 9.741, 16.341], [6.576, 6.715, 19.439], [8.953, 3.132, 21.729], [5.387, 10.502, 17.832], [-0.203, 1.304, 19.692], [-0.126, 7.446, 16.356], [8.624, 8.384, 23.541], [6.231, 6.63, 21.536], [3.796, 5.011, 18.081], [5.126, 4.951, 19.816], [6.228, 10.134, 21.531], [1.166, 10.228, 19.494], [-0.274, 1.521, 16.106], [2.376, 4.679, 16.566], [7.809, 6.468, 15.615], [6.232, 3.14, 21.534], [3.847, 7.118, 15.715], [8.91, 1.62, 17.615], [0.98, 6.628, 21.536], [2.23, 3.128, 23.122], [6.184, 8.385, 23.49], [6.632, 10.131, 19.486], [7.612, 4.829, 19.854], [7.479, 10.13, 23.115], [3.7, 10.126, 21.729], [10.066, 1.382, 22.015], [7.48, 3.13, 23.119], [4.793, 3.049, 17.952], [7.48, 6.631, 23.122], [2.228, 6.626, 23.124], [10.065, 8.381, 22.016], [3.373, 8.378, 23.546], [3.706, 1.245, 18.444], [3.378, 4.876, 23.548], [7.498, 1.608, 16.183], [4.814, 8.378, 22.019], [5.206, 8.363, 19.628], [3.702, 6.628, 21.736], [9.407, 8.448, 18.042], [0.932, 8.378, 23.492], [-0.431, 4.881, 22.019], [3.022, 9.776, 18.857], [1.345, 10.725, 15.981], [8.624, 1.378, 23.54], [8.951, 10.132, 21.723], [5.933, 8.485, 16.378], [3.372, 1.373, 23.542], [0.982, 3.138, 21.535], [-0.095, 8.581, 19.758], [-0.226, 4.722, 19.892], [5.123, 1.391, 19.946], [4.085, 8.46, 17.624], [4.819, 4.88, 22.023], [5.607, 4.791, 15.622], [1.151, 3.002, 19.452], [5.244, 1.047, 15.142], [3.705, 3.13, 21.735], [0.978, 10.129, 21.532], [8.628, 4.879, 23.542], [4.814, 1.378, 22.016], [5.49, 6.425, 17.73], [6.46, 10.395, 16.156], [0.935, 4.88, 23.497], [-0.232, 3.341, 17.872], [8.952, 6.631, 21.732], [9.429, 6.301, 14.868], [2.831, 6.931, 17.992], [1.396, 6.35, 14.16], [7.74, 8.449, 19.484], [0.354, 9.913, 17.627], [1.868, 6.57, 16.149], [3.731, 1.484, 13.934], [2.418, 1.452, 19.975], [4.866, 3.059, 13.458], [8.989, 4.772, 18.547], [8.768, 0.557, 12.908], [5.648, 6.63, 15.549], [2.082, 1.849, 14.949], [6.301, 2.944, 15.128], [8.832, 5.568, 13.164], [1.971, 1.893, 17.556], [0.582, 9.713, 14.398], [0.99, 3.211, 16.081], [10.153, 9.701, 12.837], [6.058, 7.406, 13.842], [7.568, 1.41, 19.324], [8.143, 10.03, 17.521], [8.504, 6.534, 18.154], [-0.402, 4.797, 15.651]]}, "run_times": ["melt and quench of 2 cells with the learned potential PET-MAD, 64 runs (168 atoms): 2,104 to 5,550 s each on 4 vCPUs (AMD EPYC, Intel Xeon).", "r²SCAN relaxation, 128 runs (168 atoms): 101 to 1,248 s each on 16 vCPUs (AMD EPYC, Intel Xeon).", "HSE06 single point, 4 runs (168 atoms): 422 to 907 s each on 16 vCPUs (AMD EPYC, Intel Xeon)."]}